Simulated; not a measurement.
{"material": "MoSi₂ on GaAs(110)", "family": "semiconductors under one contact", "design": {"semiconductor": "GaAs", "face": "(110)", "contact": "MoSi2"}, "name": "MoSi₂ on GaAs(110)", "semiconductor": "GaAs", "semiconductor_face": "(110)", "contact": "MoSi2", "contact_structure": "MoSi₂ type", "contact_space_group": "I4/mmm", "spin": "none, so any magnetic order is left out", "terminating_element": null, "segregated_element": null, "method": "Periodic cells of alternating semiconductor and contact, each with two interfaces and its own orientation of the contact, which takes the strain. The learned potential PET-MAD chose each cell's endings and arrangement. Our DFT code then relaxed all but the semiconductor's middle in r²SCAN (PAW, 480 eV). A barrier joins r²SCAN's Fermi level to the bulk's HSE06 band edges through the electrostatic potential in that middle, with spin–orbit coupling in the valence edge. It and the interface energy are means of the cell's two interfaces. The interface energy is against the bulk semiconductor and the strained contact, whose strain energy is the learned potential's, at the chemical potentials given, which are in the middle of any range that is left free, and against the pure element for any added atoms. That with no reservoir has each cell at the potentials that favour it least, of those that the two crystals allow. A relaxation has settled once its forces are under 0.12 eV/Å and the next step promises under 0.03 eV, or once they are under 0.35 eV/Å and two steps have gained under 0.03 eV.", "check_against_measurements": {"summary": "The calculated electron barriers were compared with 84 published values, for cleanly laid metals and a few silicides on 16 semiconductors, and their difference between two semiconductors under one contact was 0.42 eV off (root mean square), or 0.38 eV without two partly finished cases. Diamond, SiC, GaN and ZnO were then set aside, as their barriers had been 0.6 to 1.2 eV off in separate checks of changing the contact, and on the other eleven it was 0.30 eV off, against 0.58 eV for predicting none, with barriers that were 0.16 eV too low on average, and nearly 0.4 eV on ZnS, ZnTe and CdTe. The difference between two contacts on one III–V crystal was worse than predicting none, and so was that between two nitrides or other such compounds on Si or Ge. On Ge, counting a later comparison, six of the seven contacts that were calculated under 0.35 eV measure 0.49 to 0.60. The ordered alloys, InAs, GaSb, AlSb, AlP, BP, BAs, BeTe, CdSe, the polar faces of CdS, compound contacts on any of these but Si and Ge, hole barriers, interface energies and the effect of changing the face are unchecked.", "properties": {"electron barrier": {"bar": "missed, with an error in a change of 0.42 eV, against a bar of 0.40 and 1.50 for predicting no change, once two partly finished cases are counted", "least_change_taken_as_resolved": "0.45 eV"}}, "failed": {"a barrier's change between two contacts on one III–V crystal": "an error in a change of 0.22 eV, against a bar of 0.40 and 0.17 for predicting no change", "a barrier's change between two nitrides or other such compounds on Si or Ge": "an error in a change of 0.36 eV, against a bar of 0.40 and 0.26 for predicting no change"}}, "notes": ["arsenic's chemical potential is against its layers as r²SCAN relaxed them, which lie much further apart than in grey arsenic", "every interface is clean and at 0 K; the search lets the outer 3 to 4 Å of each crystal mix, which for a reactive metal can take up most or all of the contact, as that may be only 11 Å thick", "the search is short and can miss the lowest arrangement, and the barriers have no image lowering or band bending", "the k-mesh is shifted to leave out the zone's centre, so states at a band's very edge aren't sampled; a negative barrier means that the Fermi level lies in the band, and its size is rough", "VASP supplied the band edges' small steps from the k-mesh to the true extrema, and the spin–orbit shift"], "electron_barrier_eV": 0.56, "hole_barrier_eV": 0.67, "hse06_band_gap_eV": 1.23, "interface_energy_J_per_m2": 1.83, "interface_energy_with_no_reservoir_J_per_m2": 2.15, "values_are": "means over the cells", "cells_without_a_result": 0, "barrier_standard_error_eV": 0.07, "barrier_standard_error_is": "from these cells' scatter", "chemical_potentials_against_the_elements_eV": {"Ga": -0.45, "As": -0.45, "Mo": -0.71, "Si": -0.35}, "cells": [{"contact_face": "(001)", "contact_strains_percent": [2.2, -3.6], "area_angstrom2": 90.9, "formula": "As54Ga52Mo36Si54", "electron_barrier_eV": 0.43, "hole_barrier_eV": 0.79, "interface_energy_J_per_m2": 1.81, "k_mesh": [4, 4, 1], "largest_force_eV_per_angstrom": 0.116, "relaxation_settled": true, "thickest_mixed_layer_angstrom": 0.0, "contact_atoms": 90, "contact_atoms_over_3.6_angstrom_from_the_semiconductors": 54, "structure_from_the_learned_potential": {"lattice_angstrom": [[8.019, 5.671, 0.0], [-8.019, 5.671, 0.0], [-4.022, -2.829, 39.471]], "species": ["Si", "Si", "Si", "Si", "Si", "Si", "Si", "Si", "Si", "Si", "Si", "Si", "Si", "Si", "Si", "Si", "Si", "Si", "Mo", "Mo", "Mo", "Mo", "Mo", "Mo", "Mo", "Mo", "Mo", "As", "Ga", "Ga", "As", "Ga", "As", "Ga", "As", "As", "As", "As", "As", "As", "Ga", "Ga", "Ga", "Ga", "Ga", "Ga", "Ga", "As", "Ga", "As", "As", "As", "Ga", "As", "Ga", "As", "Ga", "As", "Ga", "As", "Ga", "As", "Ga", "As", "Ga", "As", "Ga", "As", "Ga", "As", "Ga", "As", "Ga", "As", "Ga", "As", "Ga", "As", "Ga", "As", "Ga", "As", "Ga", "As", "Ga", "As", "Ga", "As", "Ga", "As", "Ga", "As", "Ga", "As", "Ga", "As", "Ga", "As", "Ga", "As", "Ga", "As", "Ga", "As", "Ga", "As", "Ga", "As", "As", "As", "As", "Ga", "As", "Ga", "Ga", "Ga", "Ga", "Ga", "Ga", "Ga", "As", "As", "As", "As", "As", "As", "Ga", "As", "Ga", "As", "Ga", "Ga", "As", "Mo", "Mo", "Mo", "Mo", "Mo", "Mo", "Mo", "Mo", "Mo", "Si", "Si", "Si", "Si", "Si", "Si", "Si", "Si", "Si", "Si", "Si", "Si", "Si", "Si", "Si", "Si", "Si", "Si", "Mo", "Mo", "Mo", "Mo", "Mo", "Mo", "Mo", "Mo", "Mo", "Si", "Si", "Si", "Si", "Si", "Si", "Si", "Si", "Si", "Si", "Si", "Si", "Si", "Si", "Si", "Si", "Si", "Si", "Mo", "Mo", "Mo", "Mo", "Mo", "Mo", "Mo", "Mo", "Mo"], "cartesian_positions_angstrom": [[-0.581, 6.962, -16.479], [0.296, 2.542, -16.477], [-3.268, 8.843, -16.477], [6.534, 5.698, -16.479], [2.082, 5.063, -16.477], [-5.037, 6.328, -16.476], [1.194, 9.468, -16.475], [3.869, 7.594, -16.472], [-2.371, 4.437, -16.472], [-7.274, 6.011, -15.193], [4.294, 5.397, -15.188], [-0.14, 4.746, -15.184], [-1.038, 9.161, -15.168], [-4.592, 4.125, -15.155], [1.657, 7.263, -15.131], [-2.809, 6.641, -15.131], [2.514, 2.861, -15.129], [-1.926, 2.24, -15.125], [-0.559, 6.947, -13.947], [-3.264, 8.905, -13.93], [-5.07, 6.277, -13.932], [6.524, 5.658, -13.928], [3.874, 7.596, -13.919], [0.288, 2.544, -13.914], [2.079, 5.042, -13.908], [1.189, 9.512, -13.907], [-2.347, 4.447, -13.898], [-7.357, 6.001, -12.494], [1.658, 7.316, -12.442], [-2.799, 6.762, -12.443], [-1.027, 9.092, -12.43], [-1.933, 2.238, -12.42], [4.247, 5.376, -12.436], [2.528, 2.76, -12.395], [-0.125, 4.754, -12.376], [-4.496, 4.213, -12.315], [6.064, 7.233, -10.004], [-2.1, 6.872, -10.012], [-5.809, 7.331, -9.987], [1.929, 7.009, -9.988], [-7.865, 6.016, -9.954], [4.067, 5.812, -9.962], [-0.046, 5.564, -9.956], [-4.13, 5.53, -9.916], [-2.012, 8.486, -8.088], [1.922, 8.48, -8.023], [-2.003, 2.866, -7.967], [-0.007, 9.97, -8.139], [2.083, 2.9, -7.937], [4.067, 4.297, -8.04], [0.018, 4.206, -7.964], [-4.077, 4.156, -7.952], [-4.01, 5.671, -6.015], [2.005, 7.088, -6.015], [0.0, 0.0, -6.015], [-2.005, 7.088, -6.015], [0.0, 5.671, -6.015], [-2.005, 1.418, -6.015], [4.01, 5.671, -6.015], [2.005, 1.418, -6.015], [-2.005, 8.506, -4.01], [-4.01, 4.253, -4.01], [2.005, 2.835, -4.01], [0.0, 9.924, -4.01], [2.005, 8.506, -4.01], [0.0, 4.253, -4.01], [-2.005, 2.835, -4.01], [4.01, 4.253, -4.01], [-8.019, 5.671, -2.005], [-2.005, 7.088, -2.005], [4.01, 5.671, -2.005], [2.005, 1.418, -2.005], [-4.01, 5.671, -2.005], [2.005, 7.088, -2.005], [0.0, 5.671, -2.005], [6.015, 7.088, -2.005], [2.005, 2.835, 0.0], [0.0, 9.924, 0.0], [-2.005, 2.835, 0.0], [4.01, 4.253, 0.0], [-2.005, 8.506, 0.0], [-4.01, 4.253, 0.0], [2.005, 8.506, 0.0], [0.0, 4.253, 0.0], [4.01, 5.671, 2.005], [-6.015, 7.088, 2.005], [0.0, 5.671, 2.005], [-2.005, 1.418, 2.005], [0.0, 0.0, 2.005], [-2.005, 7.088, 2.005], [-4.01, 5.671, 2.005], [2.005, 7.088, 2.005], [-2.005, 2.835, 4.01], [4.01, 4.253, 4.01], [2.005, 8.506, 4.01], [0.0, 4.253, 4.01], [2.005, 2.835, 4.01], [0.0, 9.924, 4.01], [-2.005, 8.506, 4.01], [-4.01, 4.253, 4.01], [0.0, 5.671, 6.015], [-2.005, 1.418, 6.015], [-4.01, 5.671, 6.015], [2.005, 7.088, 6.015], [4.01, 5.671, 6.015], [-6.015, 7.088, 6.015], [0.0, 0.0, 6.015], [-2.005, 7.088, 6.015], [-4.083, 4.157, 7.954], [0.013, 4.204, 7.962], [4.063, 4.297, 8.039], [2.078, 2.9, 7.936], [-0.011, 9.971, 8.14], [-2.01, 2.866, 7.968], [1.916, 8.48, 8.024], [-2.016, 8.486, 8.087], [-4.138, 5.528, 9.919], [-0.048, 5.563, 9.951], [4.063, 5.812, 9.959], [-7.867, 6.021, 9.952], [1.925, 7.008, 9.992], [-5.811, 7.336, 9.992], [-2.104, 6.865, 10.009], [6.059, 7.234, 10.01], [-4.511, 4.21, 12.313], [-0.135, 4.753, 12.371], [2.521, 2.757, 12.391], [4.239, 5.378, 12.434], [-1.94, 2.239, 12.415], [-1.035, 9.095, 12.421], [-2.803, 6.77, 12.434], [1.65, 7.319, 12.436], [-7.368, 6.002, 12.49], [-2.359, 4.453, 13.894], [2.067, 5.047, 13.903], [1.18, 9.518, 13.904], [0.279, 2.548, 13.91], [3.865, 7.6, 13.914], [6.514, 5.662, 13.925], [-3.271, 8.91, 13.928], [-5.081, 6.281, 13.926], [-0.568, 6.951, 13.943], [-1.937, 2.243, 15.121], [2.506, 2.864, 15.124], [1.646, 7.268, 15.127], [-2.821, 6.646, 15.126], [-4.603, 4.129, 15.152], [-1.048, 9.165, 15.164], [-0.151, 4.75, 15.18], [4.283, 5.401, 15.185], [-7.285, 6.016, 15.19], [3.857, 7.6, 16.467], [-2.383, 4.443, 16.468], [2.07, 5.068, 16.472], [1.182, 9.473, 16.471], [-5.048, 6.335, 16.472], [0.286, 2.548, 16.472], [-3.278, 8.848, 16.473], [6.523, 5.703, 16.476], [-0.593, 6.967, 16.474], [-7.285, 6.013, 17.792], [2.514, 2.866, 17.785], [4.297, 5.387, 17.795], [-4.61, 4.128, 17.789], [-2.826, 6.646, 17.785], [-1.047, 9.169, 17.794], [-1.939, 2.237, 17.782], [-0.156, 4.756, 17.795], [1.63, 7.277, 17.784], [0.289, 2.55, 19.069], [2.071, 5.072, 19.072], [3.854, 7.593, 19.069], [-5.056, 6.332, 19.069], [-3.275, 8.851, 19.068], [6.526, 5.702, 19.074], [-2.383, 4.442, 19.07], [-0.599, 6.963, 19.071], [1.182, 9.481, 19.073], [-7.285, 6.016, 20.399], [2.516, 2.867, 20.393], [4.298, 5.386, 20.398], [-4.609, 4.128, 20.397], [-2.827, 6.646, 20.394], [-1.046, 9.168, 20.398], [-1.938, 2.237, 20.395], [-0.156, 4.758, 20.398], [1.626, 7.278, 20.397], [1.183, 9.482, 21.683], [-5.058, 6.334, 21.672], [-3.276, 8.849, 21.674], [3.854, 7.592, 21.671], [-2.381, 4.442, 21.684], [-0.601, 6.964, 21.678], [6.523, 5.701, 21.683], [0.286, 2.552, 21.672], [2.07, 5.073, 21.685]]}, "structure_relaxed_in_r2scan": {"lattice_angstrom": [[8.019, 5.671, 0.0], [-8.019, 5.671, 0.0], [-4.018, -2.822, 39.483]], "species": ["Si", "Si", "Si", "Si", "Si", "Si", "Si", "Si", "Si", "Si", "Si", "Si", "Si", "Si", "Si", "Si", "Si", "Si", "Mo", "Mo", "Mo", "Mo", "Mo", "Mo", "Mo", "Mo", "Mo", "As", "Ga", "Ga", "As", "Ga", "As", "Ga", "As", "As", "As", "As", "As", "As", "Ga", "Ga", "Ga", "Ga", "Ga", "Ga", "Ga", "As", "Ga", "As", "As", "As", "Ga", "As", "Ga", "As", "Ga", "As", "Ga", "As", "Ga", "As", "Ga", "As", "Ga", "As", "Ga", "As", "Ga", "As", "Ga", "As", "Ga", "As", "Ga", "As", "Ga", "As", "Ga", "As", "Ga", "As", "Ga", "As", "Ga", "As", "Ga", "As", "Ga", "As", "Ga", "As", "Ga", "As", "Ga", "As", "Ga", "As", "Ga", "As", "Ga", "As", "Ga", "As", "Ga", "As", "Ga", "As", "As", "As", "As", "Ga", "As", "Ga", "Ga", "Ga", "Ga", "Ga", "Ga", "Ga", "As", "As", "As", "As", "As", "As", "Ga", "As", "Ga", "As", "Ga", "Ga", "As", "Mo", "Mo", "Mo", "Mo", "Mo", "Mo", "Mo", "Mo", "Mo", "Si", "Si", "Si", "Si", "Si", "Si", "Si", "Si", "Si", "Si", "Si", "Si", "Si", "Si", "Si", "Si", "Si", "Si", "Mo", "Mo", "Mo", "Mo", "Mo", "Mo", "Mo", "Mo", "Mo", "Si", "Si", "Si", "Si", "Si", "Si", "Si", "Si", "Si", "Si", "Si", "Si", "Si", "Si", "Si", "Si", "Si", "Si", "Mo", "Mo", "Mo", "Mo", "Mo", "Mo", "Mo", "Mo", "Mo"], "cartesian_positions_angstrom": [[-0.591, 6.948, -16.468], [0.302, 2.525, -16.467], [-3.263, 8.835, -16.466], [6.529, 5.672, -16.47], [2.08, 5.042, -16.467], [-5.046, 6.302, -16.462], [1.188, 9.457, -16.466], [3.868, 7.578, -16.464], [-2.373, 4.421, -16.466], [-7.291, 6.01, -15.172], [4.271, 5.4, -15.17], [-0.142, 4.72, -15.17], [-1.024, 9.127, -15.132], [-4.584, 4.093, -15.138], [1.653, 7.231, -15.122], [-2.835, 6.626, -15.117], [2.534, 2.836, -15.106], [-1.917, 2.234, -15.112], [-0.576, 6.912, -13.924], [-3.264, 8.925, -13.905], [-5.074, 6.22, -13.905], [6.521, 5.622, -13.915], [3.881, 7.584, -13.91], [0.301, 2.55, -13.877], [2.06, 5.007, -13.877], [1.179, 9.511, -13.89], [-2.339, 4.446, -13.862], [-7.402, 5.983, -12.471], [1.66, 7.331, -12.43], [-2.825, 6.802, -12.4], [-0.979, 9.064, -12.361], [-1.914, 2.256, -12.374], [4.199, 5.339, -12.405], [2.572, 2.705, -12.288], [-0.13, 4.718, -12.349], [-4.404, 4.246, -12.22], [6.054, 7.241, -10.016], [-2.114, 6.873, -10.004], [-5.81, 7.349, -9.969], [1.908, 7.016, -10.012], [-7.865, 5.995, -10.001], [4.05, 5.804, -9.98], [-0.063, 5.549, -9.981], [-4.142, 5.513, -9.929], [-2.009, 8.492, -8.094], [1.914, 8.487, -8.032], [-2.009, 2.878, -7.971], [-0.007, 9.988, -8.134], [2.078, 2.925, -7.93], [4.068, 4.309, -8.033], [0.011, 4.216, -7.962], [-4.083, 4.16, -7.941], [-4.01, 5.671, -6.015], [2.005, 7.088, -6.015], [0.0, 0.0, -6.015], [-2.005, 7.088, -6.015], [0.0, 5.671, -6.015], [-2.005, 1.418, -6.015], [4.01, 5.671, -6.015], [2.005, 1.418, -6.015], [-2.005, 8.506, -4.01], [-4.01, 4.253, -4.01], [2.005, 2.835, -4.01], [0.0, 9.924, -4.01], [2.005, 8.506, -4.01], [0.0, 4.253, -4.01], [-2.005, 2.835, -4.01], [4.01, 4.253, -4.01], [-8.019, 5.671, -2.005], [-2.005, 7.088, -2.005], [4.01, 5.671, -2.005], [2.005, 1.418, -2.005], [-4.01, 5.671, -2.005], [2.005, 7.088, -2.005], [0.0, 5.671, -2.005], [6.015, 7.088, -2.005], [2.005, 2.835, 0.0], [0.0, 9.924, 0.0], [-2.005, 2.835, 0.0], [4.01, 4.253, 0.0], [-2.005, 8.506, 0.0], [-4.01, 4.253, 0.0], [2.005, 8.506, 0.0], [0.0, 4.253, 0.0], [4.01, 5.671, 2.005], [-6.015, 7.088, 2.005], [0.0, 5.671, 2.005], [-2.005, 1.418, 2.005], [0.0, 0.0, 2.005], [-2.005, 7.088, 2.005], [-4.01, 5.671, 2.005], [2.005, 7.088, 2.005], [-2.005, 2.835, 4.01], [4.01, 4.253, 4.01], [2.005, 8.506, 4.01], [0.0, 4.253, 4.01], [2.005, 2.835, 4.01], [0.0, 9.924, 4.01], [-2.005, 8.506, 4.01], [-4.01, 4.253, 4.01], [0.0, 5.671, 6.015], [-2.005, 1.418, 6.015], [-4.01, 5.671, 6.015], [2.005, 7.088, 6.015], [4.01, 5.671, 6.015], [-6.015, 7.088, 6.015], [0.0, 0.0, 6.015], [-2.005, 7.088, 6.015], [-4.085, 4.16, 7.94], [0.009, 4.216, 7.961], [4.064, 4.31, 8.033], [2.076, 2.924, 7.93], [-0.013, 9.986, 8.133], [-2.011, 2.878, 7.969], [1.91, 8.488, 8.03], [-2.014, 8.491, 8.094], [-4.151, 5.509, 9.931], [-0.067, 5.549, 9.978], [4.046, 5.807, 9.978], [-7.87, 5.996, 9.998], [1.903, 7.017, 10.008], [-5.814, 7.349, 9.969], [-2.121, 6.867, 9.999], [6.05, 7.243, 10.012], [-4.422, 4.245, 12.223], [-0.137, 4.725, 12.346], [2.567, 2.712, 12.28], [4.196, 5.35, 12.402], [-1.92, 2.263, 12.369], [-0.986, 9.075, 12.354], [-2.83, 6.813, 12.394], [1.653, 7.339, 12.424], [-7.409, 5.992, 12.467], [-2.346, 4.456, 13.856], [2.053, 5.017, 13.871], [1.174, 9.52, 13.882], [0.294, 2.559, 13.872], [3.874, 7.594, 13.903], [6.513, 5.632, 13.908], [-3.27, 8.934, 13.899], [-5.08, 6.23, 13.9], [-0.581, 6.923, 13.918], [-1.924, 2.244, 15.106], [2.527, 2.846, 15.1], [1.647, 7.241, 15.115], [-2.842, 6.637, 15.111], [-4.591, 4.103, 15.132], [-1.032, 9.138, 15.126], [-0.149, 4.731, 15.164], [4.264, 5.41, 15.164], [-7.298, 6.02, 15.165], [3.861, 7.589, 16.457], [-2.381, 4.433, 16.459], [2.072, 5.053, 16.46], [1.181, 9.469, 16.459], [-5.053, 6.313, 16.455], [0.295, 2.536, 16.46], [-3.271, 8.846, 16.46], [6.522, 5.684, 16.463], [-0.598, 6.959, 16.461], [-7.28, 6.003, 17.782], [2.512, 2.855, 17.764], [4.3, 5.376, 17.788], [-4.608, 4.116, 17.78], [-2.822, 6.635, 17.763], [-1.049, 9.158, 17.785], [-1.936, 2.228, 17.76], [-0.153, 4.745, 17.79], [1.632, 7.264, 17.761], [0.293, 2.541, 19.066], [2.075, 5.061, 19.064], [3.856, 7.583, 19.066], [-5.056, 6.323, 19.064], [-3.275, 8.841, 19.063], [6.528, 5.692, 19.066], [-2.382, 4.432, 19.063], [-0.599, 6.952, 19.067], [1.183, 9.472, 19.064], [-7.285, 6.006, 20.413], [2.518, 2.857, 20.41], [4.302, 5.377, 20.411], [-4.609, 4.117, 20.409], [-2.827, 6.637, 20.412], [-1.046, 9.159, 20.412], [-1.935, 2.226, 20.412], [-0.154, 4.748, 20.411], [1.628, 7.267, 20.413], [1.187, 9.471, 21.714], [-5.06, 6.324, 21.691], [-3.27, 8.84, 21.694], [3.857, 7.582, 21.687], [-2.379, 4.43, 21.716], [-0.599, 6.953, 21.697], [6.522, 5.692, 21.713], [0.29, 2.542, 21.689], [2.074, 5.065, 21.717]]}}, {"contact_face": "(110)", "contact_strains_percent": [2.3, 0.4], "area_angstrom2": 90.9, "formula": "As52Ga52Mo30Si60", "electron_barrier_eV": 0.72, "hole_barrier_eV": 0.5, "interface_energy_J_per_m2": 1.89, "k_mesh": [4, 2, 1], "largest_force_eV_per_angstrom": 0.101, "relaxation_settled": true, "thickest_mixed_layer_angstrom": 0.0, "contact_atoms": 90, "contact_atoms_over_3.6_angstrom_from_the_semiconductors": 60, "structure_from_the_learned_potential": {"lattice_angstrom": [[-8.019, 0.0, 0.0], [-4.01, -11.341, 0.0], [-2.024, 4.523, 39.966]], "species": ["Si", "Si", "Si", "Si", "Si", "Si", "Si", "Si", "Si", "Si", "Mo", "Mo", "Mo", "Mo", "Mo", "Si", "Si", "Mo", "Mo", "Mo", "Mo", "Si", "Si", "Si", "Si", "Si", "Si", "Si", "Mo", "Si", "As", "Ga", "Ga", "Ga", "Ga", "As", "As", "As", "As", "As", "As", "Ga", "Ga", "Ga", "As", "Ga", "Ga", "Ga", "Ga", "Ga", "As", "As", "As", "As", "Ga", "As", "Ga", "As", "Ga", "As", "Ga", "As", "Ga", "As", "Ga", "As", "Ga", "As", "Ga", "As", "Ga", "As", "Ga", "As", "Ga", "As", "Ga", "As", "Ga", "As", "Ga", "As", "Ga", "As", "Ga", "As", "Ga", "As", "Ga", "As", "Ga", "As", "Ga", "As", "Ga", "As", "Ga", "As", "Ga", "As", "Ga", "As", "Ga", "As", "Ga", "As", "Ga", "As", "Ga", "As", "As", "As", "As", "As", "Ga", "Ga", "Ga", "Ga", "Ga", "As", "Ga", "Ga", "Ga", "As", "As", "As", "As", "As", "As", "Ga", "Ga", "Ga", "Ga", "As", "Si", "Mo", "Si", "Si", "Si", "Si", "Si", "Si", "Si", "Mo", "Mo", "Mo", "Mo", "Si", "Si", "Mo", "Mo", "Mo", "Mo", "Si", "Mo", "Si", "Si", "Si", "Si", "Si", "Si", "Si", "Si", "Si", "Si", "Si", "Si", "Si", "Si", "Mo", "Mo", "Mo", "Mo", "Mo", "Si", "Si", "Si", "Si", "Si", "Si", "Si", "Si", "Si", "Si", "Mo", "Mo", "Mo", "Mo", "Mo", "Si", "Si", "Si", "Si", "Si"], "cartesian_positions_angstrom": [[-10.568, -8.516, -16.61], [-3.873, -1.676, -16.609], [-2.547, -3.976, -16.605], [-7.865, -8.483, -16.596], [-6.546, -6.234, -16.596], [-6.555, -10.771, -16.596], [-3.86, -10.752, -16.584], [-7.871, -3.943, -16.588], [-3.854, -6.203, -16.59], [-6.564, -1.706, -16.582], [-9.217, -10.762, -16.636], [-9.224, -6.202, -16.619], [-5.197, -3.983, -16.608], [-5.218, -8.51, -16.599], [-1.204, -1.681, -16.584], [-9.839, -7.363, -14.457], [-1.859, -2.85, -14.44], [-11.178, -9.584, -14.422], [-3.282, -0.598, -14.423], [-7.194, -2.833, -14.405], [-7.208, -7.357, -14.42], [-4.586, -2.845, -14.409], [-4.562, -7.365, -14.405], [-5.898, -0.49, -14.391], [-8.55, -9.68, -14.368], [-8.54, -5.11, -14.329], [-5.89, -5.068, -14.326], [-5.857, -9.662, -14.298], [-3.208, -5.127, -14.273], [-0.566, -0.488, -14.199], [-8.381, -1.738, -12.139], [-5.757, -8.215, -12.09], [-10.198, -8.678, -12.025], [-5.995, -2.781, -12.033], [-2.483, -3.282, -11.998], [-3.977, -1.327, -11.974], [-3.723, -6.666, -11.972], [-8.058, -7.283, -11.948], [-5.895, -9.868, -10.201], [-6.048, -4.216, -10.037], [-10.038, -9.992, -9.982], [-7.994, -0.088, -10.115], [-8.014, -5.69, -10.07], [-3.934, 0.09, -10.033], [-2.001, -4.315, -9.868], [-4.045, -5.586, -9.845], [-6.008, -8.557, -8.065], [-10.031, -8.51, -8.016], [-6.016, -2.81, -8.02], [-1.996, -2.796, -7.976], [-8.003, -7.115, -8.047], [-8.023, -1.407, -8.036], [-3.992, -1.381, -8.039], [-4.036, -7.125, -7.978], [-8.019, -5.671, -6.015], [-10.024, -9.924, -6.015], [-4.01, -5.671, -6.015], [-6.015, -9.924, -6.015], [-4.01, 0.0, -6.015], [-6.015, -4.253, -6.015], [0.0, 0.0, -6.015], [-2.005, -4.253, -6.015], [-6.015, -2.835, -4.01], [-8.019, -7.088, -4.01], [-2.005, -2.835, -4.01], [-4.01, -7.088, -4.01], [-6.015, -8.506, -4.01], [-4.01, -1.418, -4.01], [-10.024, -8.506, -4.01], [-8.019, -1.418, -4.01], [-4.01, 0.0, -2.005], [-6.015, -4.253, -2.005], [0.0, 0.0, -2.005], [-2.005, -4.253, -2.005], [-4.01, -5.671, -2.005], [-6.015, -9.924, -2.005], [-8.019, -5.671, -2.005], [-10.024, -9.924, -2.005], [-6.015, -8.506, 0.0], [-4.01, -1.418, 0.0], [-10.024, -8.506, 0.0], [-8.019, -1.418, 0.0], [-2.005, -2.835, 0.0], [-4.01, -7.088, 0.0], [-6.015, -2.835, 0.0], [-8.019, -7.088, 0.0], [-4.01, -5.671, 2.005], [-6.015, -9.924, 2.005], [-8.019, -5.671, 2.005], [-10.024, -9.924, 2.005], [0.0, 0.0, 2.005], [-2.005, -4.253, 2.005], [-4.01, 0.0, 2.005], [-6.015, -4.253, 2.005], [-2.005, -2.835, 4.01], [-4.01, -7.088, 4.01], [-6.015, -2.835, 4.01], [-8.019, -7.088, 4.01], [-10.024, -8.506, 4.01], [-8.019, -1.418, 4.01], [-6.015, -8.506, 4.01], [-4.01, -1.418, 4.01], [0.0, 0.0, 6.015], [-2.005, -4.253, 6.015], [-4.01, 0.0, 6.015], [-6.015, -4.253, 6.015], [-8.019, -5.671, 6.015], [-10.024, -9.924, 6.015], [-4.01, -5.671, 6.015], [-6.015, -9.924, 6.015], [-8.05, -1.456, 7.976], [-3.998, -7.051, 8.038], [-8.028, -7.075, 8.039], [-3.998, -1.449, 8.044], [-10.02, -8.465, 7.976], [-6.023, -8.479, 8.019], [-6.027, -2.842, 8.018], [-2.001, -2.889, 8.065], [-8.062, 0.086, 9.841], [-10.027, -9.986, 9.868], [-3.944, -5.581, 10.033], [-4.01, -0.018, 10.06], [-8.003, -5.761, 10.122], [-6.038, -4.321, 9.991], [-6.054, -9.887, 10.034], [-1.896, -4.201, 10.202], [-4.062, -1.599, 11.947], [-7.749, -0.997, 11.965], [-3.986, -7.01, 11.968], [-10.512, -8.968, 12.001], [-6.008, -8.456, 12.03], [-6.201, -3.0, 12.028], [-1.768, -2.54, 12.084], [-8.393, -7.416, 12.139], [-8.596, -6.163, 14.201], [-11.24, -10.805, 14.268], [-1.864, -3.998, 14.292], [-5.905, -10.748, 14.325], [-8.551, -10.788, 14.326], [-4.551, -4.019, 14.368], [-5.91, -6.171, 14.392], [-8.584, -1.707, 14.398], [-4.599, -8.525, 14.405], [-7.208, -8.51, 14.399], [-3.21, -1.695, 14.414], [-3.294, -6.277, 14.418], [-7.178, -3.92, 14.419], [-9.895, -8.526, 14.438], [-5.845, -1.706, 14.458], [-9.239, -7.362, 16.579], [-1.224, -2.85, 16.596], [-5.212, -9.664, 16.604], [-5.231, -0.542, 16.615], [-6.58, -7.388, 16.58], [-5.222, -5.101, 16.634], [-7.878, -0.543, 16.585], [-7.886, -9.624, 16.584], [-7.884, -5.09, 16.58], [-2.561, -5.11, 16.591], [-2.551, -0.574, 16.592], [-3.87, -2.822, 16.592], [-10.583, -9.658, 16.602], [-3.887, -7.357, 16.603], [-6.575, -2.856, 16.607], [-5.88, -1.678, 18.853], [-1.872, -3.95, 18.854], [-9.891, -8.48, 18.845], [-5.887, -6.222, 18.854], [-5.883, -10.756, 18.857], [-7.235, -3.967, 18.856], [-3.222, -6.242, 18.859], [-11.243, -10.774, 18.854], [-7.232, -8.507, 18.852], [-3.223, -1.698, 18.856], [-8.574, -10.784, 18.86], [-8.578, -1.715, 18.852], [-8.581, -6.25, 18.847], [-4.567, -3.982, 18.858], [-4.57, -8.522, 18.856], [-7.889, -0.551, 21.104], [-3.876, -2.813, 21.106], [-3.883, -7.357, 21.108], [-7.889, -5.087, 21.107], [-7.887, -9.614, 21.116], [-1.219, -2.834, 21.106], [-5.233, -5.102, 21.107], [-5.23, -9.642, 21.111], [-9.237, -7.378, 21.101], [-5.229, -0.567, 21.109], [-10.584, -9.656, 21.106], [-2.562, -0.579, 21.104], [-2.563, -5.118, 21.106], [-6.574, -2.85, 21.111], [-6.578, -7.385, 21.113]]}, "structure_relaxed_in_r2scan": {"lattice_angstrom": [[-8.019, 0.0, 0.0], [-4.01, -11.341, 0.0], [-2.03, 4.532, 39.962]], "species": ["Si", "Si", "Si", "Si", "Si", "Si", "Si", "Si", "Si", "Si", "Mo", "Mo", "Mo", "Mo", "Mo", "Si", "Si", "Mo", "Mo", "Mo", "Mo", "Si", "Si", "Si", "Si", "Si", "Si", "Si", "Mo", "Si", "As", "Ga", "Ga", "Ga", "Ga", "As", "As", "As", "As", "As", "As", "Ga", "Ga", "Ga", "As", "Ga", "Ga", "Ga", "Ga", "Ga", "As", "As", "As", "As", "Ga", "As", "Ga", "As", "Ga", "As", "Ga", "As", "Ga", "As", "Ga", "As", "Ga", "As", "Ga", "As", "Ga", "As", "Ga", "As", "Ga", "As", "Ga", "As", "Ga", "As", "Ga", "As", "Ga", "As", "Ga", "As", "Ga", "As", "Ga", "As", "Ga", "As", "Ga", "As", "Ga", "As", "Ga", "As", "Ga", "As", "Ga", "As", "Ga", "As", "Ga", "As", "Ga", "As", "Ga", "As", "As", "As", "As", "As", "Ga", "Ga", "Ga", "Ga", "Ga", "As", "Ga", "Ga", "Ga", "As", "As", "As", "As", "As", "As", "Ga", "Ga", "Ga", "Ga", "As", "Si", "Mo", "Si", "Si", "Si", "Si", "Si", "Si", "Si", "Mo", "Mo", "Mo", "Mo", "Si", "Si", "Mo", "Mo", "Mo", "Mo", "Si", "Mo", "Si", "Si", "Si", "Si", "Si", "Si", "Si", "Si", "Si", "Si", "Si", "Si", "Si", "Si", "Mo", "Mo", "Mo", "Mo", "Mo", "Si", "Si", "Si", "Si", "Si", "Si", "Si", "Si", "Si", "Si", "Mo", "Mo", "Mo", "Mo", "Mo", "Si", "Si", "Si", "Si", "Si"], "cartesian_positions_angstrom": [[-10.549, -8.522, -16.61], [-3.866, -1.672, -16.605], [-2.53, -3.984, -16.584], [-7.847, -8.482, -16.593], [-6.534, -6.24, -16.595], [-6.545, -10.774, -16.59], [-3.836, -10.762, -16.593], [-7.848, -3.948, -16.583], [-3.835, -6.206, -16.581], [-6.55, -1.709, -16.582], [-9.206, -10.761, -16.653], [-9.207, -6.206, -16.617], [-5.173, -3.986, -16.62], [-5.192, -8.512, -16.592], [-1.181, -1.673, -16.583], [-9.822, -7.37, -14.447], [-1.872, -2.841, -14.419], [-11.144, -9.59, -14.435], [-3.277, -0.591, -14.45], [-7.179, -2.837, -14.408], [-7.189, -7.361, -14.432], [-4.582, -2.838, -14.397], [-4.539, -7.34, -14.378], [-5.887, -0.505, -14.393], [-8.536, -9.682, -14.395], [-8.527, -5.098, -14.32], [-5.869, -5.076, -14.357], [-5.847, -9.67, -14.286], [-3.189, -5.102, -14.268], [-0.549, -0.461, -14.204], [-8.425, -1.738, -12.177], [-5.792, -8.236, -12.124], [-10.247, -8.706, -12.041], [-6.021, -2.714, -12.02], [-2.564, -3.313, -12.008], [-3.995, -1.306, -11.988], [-3.741, -6.679, -11.977], [-8.127, -7.276, -11.973], [-5.916, -9.865, -10.188], [-6.065, -4.198, -10.042], [-10.052, -9.991, -9.988], [-8.009, -0.098, -10.095], [-8.014, -5.705, -10.07], [-3.948, 0.08, -10.023], [-1.998, -4.31, -9.87], [-4.061, -5.574, -9.848], [-6.008, -8.552, -8.062], [-10.036, -8.512, -8.02], [-6.028, -2.812, -8.019], [-2.009, -2.8, -7.976], [-8.005, -7.118, -8.044], [-8.035, -1.411, -8.023], [-4.004, -1.385, -8.03], [-4.037, -7.119, -7.98], [-8.019, -5.671, -6.015], [-10.024, -9.924, -6.015], [-4.01, -5.671, -6.015], [-6.015, -9.924, -6.015], [-4.01, 0.0, -6.015], [-6.015, -4.253, -6.015], [0.0, 0.0, -6.015], [-2.005, -4.253, -6.015], [-6.015, -2.835, -4.01], [-8.019, -7.088, -4.01], [-2.005, -2.835, -4.01], [-4.01, -7.088, -4.01], [-6.015, -8.506, -4.01], [-4.01, -1.418, -4.01], [-10.024, -8.506, -4.01], [-8.019, -1.418, -4.01], [-4.01, 0.0, -2.005], [-6.015, -4.253, -2.005], [0.0, 0.0, -2.005], [-2.005, -4.253, -2.005], [-4.01, -5.671, -2.005], [-6.015, -9.924, -2.005], [-8.019, -5.671, -2.005], [-10.024, -9.924, -2.005], [-6.015, -8.506, 0.0], [-4.01, -1.418, 0.0], [-10.024, -8.506, 0.0], [-8.019, -1.418, 0.0], [-2.005, -2.835, 0.0], [-4.01, -7.088, 0.0], [-6.015, -2.835, 0.0], [-8.019, -7.088, 0.0], [-4.01, -5.671, 2.005], [-6.015, -9.924, 2.005], [-8.019, -5.671, 2.005], [-10.024, -9.924, 2.005], [0.0, 0.0, 2.005], [-2.005, -4.253, 2.005], [-4.01, 0.0, 2.005], [-6.015, -4.253, 2.005], [-2.005, -2.835, 4.01], [-4.01, -7.088, 4.01], [-6.015, -2.835, 4.01], [-8.019, -7.088, 4.01], [-10.024, -8.506, 4.01], [-8.019, -1.418, 4.01], [-6.015, -8.506, 4.01], [-4.01, -1.418, 4.01], [0.0, 0.0, 6.015], [-2.005, -4.253, 6.015], [-4.01, 0.0, 6.015], [-6.015, -4.253, 6.015], [-8.019, -5.671, 6.015], [-10.024, -9.924, 6.015], [-4.01, -5.671, 6.015], [-6.015, -9.924, 6.015], [-8.052, -1.45, 7.979], [-4.01, -7.055, 8.029], [-8.041, -7.081, 8.023], [-4.0, -1.448, 8.043], [-10.034, -8.47, 7.974], [-6.034, -8.481, 8.017], [-6.032, -2.841, 8.019], [-2.004, -2.883, 8.062], [-8.08, 0.096, 9.844], [-10.028, -9.98, 9.868], [-3.958, -5.59, 10.02], [-4.015, -0.031, 10.065], [-8.019, -5.768, 10.096], [-6.052, -4.32, 9.987], [-6.075, -9.867, 10.039], [-1.917, -4.196, 10.188], [-4.137, -1.599, 11.968], [-7.774, -1.012, 11.972], [-4.015, -6.979, 11.983], [-10.604, -8.985, 12.005], [-6.04, -8.386, 12.015], [-6.256, -3.031, 12.035], [-1.81, -2.558, 12.116], [-8.446, -7.41, 12.177], [-8.582, -6.135, 14.205], [-11.23, -10.778, 14.265], [-1.855, -4.001, 14.28], [-5.889, -10.752, 14.353], [-8.546, -10.776, 14.311], [-4.544, -4.015, 14.391], [-5.906, -6.179, 14.388], [-8.569, -1.678, 14.374], [-4.601, -8.514, 14.389], [-7.2, -8.512, 14.403], [-3.2, -1.694, 14.43], [-3.296, -6.266, 14.444], [-7.154, -3.923, 14.432], [-9.91, -8.519, 14.415], [-5.832, -1.705, 14.444], [-9.221, -7.347, 16.577], [-1.204, -2.845, 16.588], [-5.195, -9.661, 16.612], [-5.22, -0.54, 16.616], [-6.572, -7.384, 16.579], [-5.219, -5.094, 16.648], [-7.867, -0.54, 16.576], [-7.869, -9.624, 16.58], [-7.867, -5.096, 16.59], [-2.556, -5.108, 16.583], [-2.545, -0.575, 16.59], [-3.859, -2.817, 16.588], [-10.572, -9.66, 16.58], [-3.888, -7.347, 16.598], [-6.561, -2.856, 16.608], [-5.868, -1.681, 18.855], [-1.859, -3.952, 18.84], [-9.883, -8.484, 18.839], [-5.879, -6.222, 18.854], [-5.874, -10.758, 18.853], [-7.224, -3.959, 18.861], [-3.206, -6.238, 18.857], [-11.23, -10.768, 18.849], [-7.22, -8.505, 18.852], [-3.205, -1.695, 18.857], [-8.565, -10.782, 18.861], [-8.565, -1.715, 18.841], [-8.574, -6.251, 18.846], [-4.556, -3.977, 18.858], [-4.559, -8.517, 18.852], [-7.878, -0.552, 21.1], [-3.864, -2.815, 21.108], [-3.874, -7.356, 21.104], [-7.878, -5.086, 21.114], [-7.88, -9.618, 21.122], [-1.202, -2.829, 21.101], [-5.221, -5.094, 21.099], [-5.219, -9.637, 21.106], [-9.221, -7.373, 21.096], [-5.214, -0.56, 21.11], [-10.574, -9.65, 21.102], [-2.55, -0.576, 21.102], [-2.552, -5.112, 21.098], [-6.563, -2.848, 21.116], [-6.571, -7.386, 21.114]]}}, {"contact_face": "(110)", "contact_strains_percent": [2.6, 0.2], "area_angstrom2": 90.9, "formula": "As52Ga52Mo30Si60", "electron_barrier_eV": 0.63, "hole_barrier_eV": 0.6, "interface_energy_J_per_m2": 1.78, "rough_electron_barriers_at_the_semiconductors_upper_and_lower_faces_from_the_field_in_its_middle_eV": [0.43, 0.83], "k_mesh": [4, 2, 1], "largest_force_eV_per_angstrom": 0.062, "relaxation_settled": true, "thickest_mixed_layer_angstrom": 0.0, "contact_atoms": 90, "contact_atoms_over_3.6_angstrom_from_the_semiconductors": 60, "structure_from_the_learned_potential": {"lattice_angstrom": [[-8.019, 0.0, 0.0], [-4.01, -11.341, 0.0], [-0.134, 1.933, 39.952]], "species": ["Si", "Si", "Si", "Si", "Si", "Si", "Si", "Si", "Si", "Mo", "Mo", "Mo", "Si", "Mo", "Mo", "Si", "Si", "Mo", "Mo", "Si", "Mo", "Si", "Mo", "Si", "Si", "Mo", "Si", "Si", "Si", "Si", "As", "Ga", "Ga", "Ga", "Ga", "As", "As", "As", "As", "As", "As", "Ga", "Ga", "Ga", "As", "Ga", "Ga", "Ga", "Ga", "Ga", "As", "As", "As", "As", "Ga", "As", "Ga", "As", "Ga", "As", "Ga", "As", "Ga", "As", "Ga", "As", "Ga", "As", "Ga", "As", "Ga", "As", "Ga", "As", "Ga", "As", "Ga", "As", "Ga", "As", "Ga", "As", "Ga", "As", "Ga", "As", "Ga", "As", "Ga", "As", "Ga", "As", "Ga", "As", "Ga", "As", "Ga", "As", "Ga", "As", "Ga", "As", "Ga", "As", "Ga", "As", "Ga", "As", "Ga", "As", "As", "As", "As", "As", "Ga", "Ga", "Ga", "Ga", "Ga", "Ga", "As", "Ga", "As", "Ga", "As", "As", "As", "As", "As", "Ga", "Ga", "Ga", "Ga", "As", "Si", "Si", "Mo", "Si", "Mo", "Si", "Mo", "Si", "Si", "Mo", "Si", "Si", "Mo", "Si", "Si", "Mo", "Mo", "Mo", "Mo", "Si", "Mo", "Si", "Si", "Si", "Si", "Si", "Si", "Si", "Si", "Si", "Mo", "Mo", "Mo", "Mo", "Mo", "Si", "Si", "Si", "Si", "Si", "Si", "Si", "Si", "Si", "Si", "Mo", "Mo", "Mo", "Mo", "Mo", "Si", "Si", "Si", "Si", "Si", "Si", "Si", "Si", "Si", "Si"], "cartesian_positions_angstrom": [[-1.85, -1.72, -16.63], [-8.489, -8.528, -16.612], [-4.47, -1.727, -16.623], [-5.882, -8.522, -16.604], [-4.5, -6.26, -16.597], [-9.861, -6.262, -16.591], [-5.865, -3.994, -16.591], [-8.503, -3.994, -16.572], [-9.88, -10.801, -16.558], [-3.17, -8.542, -16.613], [-7.186, -1.717, -16.62], [-7.182, -10.793, -16.611], [-4.485, -10.795, -16.54], [-3.151, -3.99, -16.608], [-7.202, -6.262, -16.611], [-5.806, -1.714, -14.463], [-9.835, -8.512, -14.451], [-7.128, -3.949, -14.435], [-3.236, -6.288, -14.44], [-4.537, -8.553, -14.429], [-3.186, -1.714, -14.422], [-8.55, -1.735, -14.413], [-7.164, -8.541, -14.396], [-5.876, -6.209, -14.386], [-4.489, -4.02, -14.373], [-11.195, -10.814, -14.315], [-5.912, -10.8, -14.307], [-8.482, -10.787, -14.312], [-1.862, -4.049, -14.282], [-8.534, -6.164, -14.18], [-8.276, -7.363, -12.099], [-6.222, -2.99, -12.045], [-1.882, -2.556, -12.054], [-10.387, -8.865, -12.003], [-5.971, -8.448, -12.015], [-7.826, -1.077, -12.0], [-3.952, -7.003, -11.983], [-4.11, -1.567, -11.939], [-1.89, -4.218, -10.185], [-6.041, -9.888, -10.022], [-6.016, -4.308, -9.996], [-7.971, -5.748, -10.088], [-3.934, -5.587, -10.034], [-4.005, -0.0, -10.053], [-10.032, -9.982, -9.893], [-8.062, 0.072, -9.874], [-1.997, -2.887, -8.064], [-6.018, -2.841, -8.017], [-6.017, -8.481, -8.01], [-10.026, -8.474, -7.983], [-3.998, -7.053, -8.039], [-3.992, -1.441, -8.044], [-8.027, -7.084, -8.026], [-8.041, -1.452, -7.989], [-8.019, -5.671, -6.015], [-10.024, -9.924, -6.015], [-4.01, -5.671, -6.015], [-6.015, -9.924, -6.015], [-4.01, 0.0, -6.015], [-6.015, -4.253, -6.015], [0.0, 0.0, -6.015], [-2.005, -4.253, -6.015], [-6.015, -2.835, -4.01], [-8.019, -7.088, -4.01], [-2.005, -2.835, -4.01], [-4.01, -7.088, -4.01], [-6.015, -8.506, -4.01], [-4.01, -1.418, -4.01], [-10.024, -8.506, -4.01], [-8.019, -1.418, -4.01], [-4.01, 0.0, -2.005], [-6.015, -4.253, -2.005], [0.0, 0.0, -2.005], [-2.005, -4.253, -2.005], [-4.01, -5.671, -2.005], [-6.015, -9.924, -2.005], [-8.019, -5.671, -2.005], [-10.024, -9.924, -2.005], [-6.015, -8.506, 0.0], [-4.01, -1.418, 0.0], [-10.024, -8.506, 0.0], [-8.019, -1.418, 0.0], [-2.005, -2.835, 0.0], [-4.01, -7.088, 0.0], [-6.015, -2.835, 0.0], [-8.019, -7.088, 0.0], [-4.01, -5.671, 2.005], [-6.015, -9.924, 2.005], [-8.019, -5.671, 2.005], [-10.024, -9.924, 2.005], [0.0, 0.0, 2.005], [-2.005, -4.253, 2.005], [-4.01, 0.0, 2.005], [-6.015, -4.253, 2.005], [-2.005, -2.835, 4.01], [-4.01, -7.088, 4.01], [-6.015, -2.835, 4.01], [-8.019, -7.088, 4.01], [-10.024, -8.506, 4.01], [-8.019, -1.418, 4.01], [-6.015, -8.506, 4.01], [-4.01, -1.418, 4.01], [0.0, 0.0, 6.015], [-2.005, -4.253, 6.015], [-4.01, 0.0, 6.015], [-6.015, -4.253, 6.015], [-8.019, -5.671, 6.015], [-10.024, -9.924, 6.015], [-4.01, -5.671, 6.015], [-6.015, -9.924, 6.015], [-8.035, -1.482, 7.966], [-3.989, -1.469, 8.001], [-4.02, -7.066, 8.033], [-8.055, -7.059, 8.073], [-6.045, -8.462, 7.988], [-10.047, -8.484, 8.015], [-6.003, -2.856, 8.017], [-2.004, -2.898, 8.052], [-8.033, 0.044, 9.834], [-3.965, -0.035, 9.967], [-6.044, -9.903, 9.953], [-8.0, -5.597, 10.062], [-9.98, -9.995, 9.951], [-3.952, -5.702, 10.079], [-5.968, -4.273, 10.032], [-1.996, -4.2, 10.191], [-8.024, -1.129, 11.966], [-3.867, -7.246, 11.975], [-4.322, -1.367, 12.036], [-5.978, -8.617, 12.05], [-2.079, -2.545, 12.065], [-6.378, -2.957, 12.06], [-10.832, -9.46, 12.159], [-7.485, -6.483, 12.47], [-4.59, 0.206, 14.074], [-2.032, -4.351, 14.269], [-7.348, 0.2, 14.286], [-4.589, -4.338, 14.332], [-7.285, -8.824, 14.348], [-2.021, 0.222, 14.357], [-7.272, -4.31, 14.361], [-8.801, -6.557, 14.411], [-8.674, -2.084, 14.43], [-3.289, -2.071, 14.432], [-4.663, -8.872, 14.429], [-5.907, -6.539, 14.455], [-3.355, -6.606, 14.458], [-9.931, -8.847, 14.445], [-5.943, -2.05, 14.49], [-7.341, -6.594, 16.576], [-3.309, 0.215, 16.599], [-3.297, -4.32, 16.612], [-3.294, -8.876, 16.604], [-5.993, 0.209, 16.543], [-7.315, -2.051, 16.612], [-6.002, -4.321, 16.564], [-0.607, 0.214, 16.552], [-8.627, -4.319, 16.559], [-6.032, -8.869, 16.578], [-8.622, -8.879, 16.607], [-1.987, -2.049, 16.624], [-4.602, -2.054, 16.625], [-4.618, -6.592, 16.646], [-10.018, -6.59, 16.654], [-7.318, -8.861, 18.85], [-3.312, -6.6, 18.859], [-7.317, -4.328, 18.843], [-3.306, -2.061, 18.858], [-7.316, 0.211, 18.835], [-4.624, -8.869, 18.858], [-8.626, -6.595, 18.856], [-4.623, -4.324, 18.85], [-8.625, -2.056, 18.857], [-4.623, 0.208, 18.841], [-10.017, -8.867, 18.861], [-6.011, -6.593, 18.854], [-1.989, -4.324, 18.85], [-6.006, -2.057, 18.856], [-1.998, 0.21, 18.826], [-3.304, 0.207, 21.086], [-3.308, -8.863, 21.104], [-7.319, -6.596, 21.093], [-3.308, -4.331, 21.097], [-7.316, -2.058, 21.094], [-0.605, 0.209, 21.085], [-8.631, -8.867, 21.106], [-4.623, -6.596, 21.104], [-8.63, -4.325, 21.096], [-4.618, -2.062, 21.106], [-6.008, 0.21, 21.092], [-6.0, -8.865, 21.109], [-10.015, -6.595, 21.104], [-6.012, -4.324, 21.107], [-1.986, -2.061, 21.105]]}, "structure_relaxed_in_r2scan": {"lattice_angstrom": [[-8.019, 0.0, 0.0], [-4.01, -11.341, 0.0], [-0.175, 1.946, 39.949]], "species": ["Si", "Si", "Si", "Si", "Si", "Si", "Si", "Si", "Si", "Mo", "Mo", "Mo", "Si", "Mo", "Mo", "Si", "Si", "Mo", "Mo", "Si", "Mo", "Si", "Mo", "Si", "Si", "Mo", "Si", "Si", "Si", "Si", "As", "Ga", "Ga", "Ga", "Ga", "As", "As", "As", "As", "As", "As", "Ga", "Ga", "Ga", "As", "Ga", "Ga", "Ga", "Ga", "Ga", "As", "As", "As", "As", "Ga", "As", "Ga", "As", "Ga", "As", "Ga", "As", "Ga", "As", "Ga", "As", "Ga", "As", "Ga", "As", "Ga", "As", "Ga", "As", "Ga", "As", "Ga", "As", "Ga", "As", "Ga", "As", "Ga", "As", "Ga", "As", "Ga", "As", "Ga", "As", "Ga", "As", "Ga", "As", "Ga", "As", "Ga", "As", "Ga", "As", "Ga", "As", "Ga", "As", "Ga", "As", "Ga", "As", "Ga", "As", "As", "As", "As", "As", "Ga", "Ga", "Ga", "Ga", "Ga", "Ga", "As", "Ga", "As", "Ga", "As", "As", "As", "As", "As", "Ga", "Ga", "Ga", "Ga", "As", "Si", "Si", "Mo", "Si", "Mo", "Si", "Mo", "Si", "Si", "Mo", "Si", "Si", "Mo", "Si", "Si", "Mo", "Mo", "Mo", "Mo", "Si", "Mo", "Si", "Si", "Si", "Si", "Si", "Si", "Si", "Si", "Si", "Mo", "Mo", "Mo", "Mo", "Mo", "Si", "Si", "Si", "Si", "Si", "Si", "Si", "Si", "Si", "Si", "Mo", "Mo", "Mo", "Mo", "Mo", "Si", "Si", "Si", "Si", "Si", "Si", "Si", "Si", "Si", "Si"], "cartesian_positions_angstrom": [[-1.794, -1.727, -16.619], [-8.45, -8.544, -16.594], [-4.428, -1.739, -16.602], [-5.837, -8.541, -16.58], [-4.459, -6.264, -16.584], [-9.824, -6.278, -16.568], [-5.816, -4.002, -16.587], [-8.454, -3.992, -16.574], [-9.84, -10.81, -16.547], [-3.139, -8.553, -16.627], [-7.129, -1.713, -16.644], [-7.138, -10.814, -16.621], [-4.436, -10.802, -16.543], [-3.1, -3.983, -16.616], [-7.16, -6.289, -16.609], [-5.758, -1.716, -14.43], [-9.819, -8.517, -14.453], [-7.08, -3.955, -14.467], [-3.197, -6.279, -14.463], [-4.516, -8.554, -14.388], [-3.126, -1.724, -14.414], [-8.473, -1.761, -14.397], [-7.133, -8.582, -14.373], [-5.838, -6.207, -14.368], [-4.453, -4.02, -14.389], [-11.162, -10.805, -14.328], [-5.858, -10.81, -14.34], [-8.435, -10.804, -14.306], [-1.823, -4.031, -14.232], [-8.507, -6.1, -14.176], [-8.358, -7.352, -12.154], [-6.321, -3.0, -12.065], [-1.952, -2.573, -12.013], [-10.52, -8.93, -12.06], [-6.007, -8.348, -11.989], [-7.874, -1.084, -11.985], [-3.966, -6.973, -11.993], [-4.174, -1.6, -11.925], [-1.9, -4.225, -10.141], [-6.087, -9.842, -10.026], [-6.036, -4.295, -10.006], [-7.97, -5.775, -10.086], [-3.956, -5.58, -10.021], [-4.029, -0.002, -10.077], [-10.049, -9.969, -9.91], [-8.108, 0.11, -9.881], [-2.001, -2.864, -8.054], [-6.025, -2.834, -8.027], [-6.04, -8.474, -8.005], [-10.048, -8.477, -7.995], [-4.018, -7.051, -8.03], [-4.003, -1.43, -8.047], [-8.048, -7.085, -8.012], [-8.045, -1.432, -7.994], [-8.019, -5.671, -6.015], [-10.024, -9.924, -6.015], [-4.01, -5.671, -6.015], [-6.015, -9.924, -6.015], [-4.01, 0.0, -6.015], [-6.015, -4.253, -6.015], [0.0, 0.0, -6.015], [-2.005, -4.253, -6.015], [-6.015, -2.835, -4.01], [-8.019, -7.088, -4.01], [-2.005, -2.835, -4.01], [-4.01, -7.088, -4.01], [-6.015, -8.506, -4.01], [-4.01, -1.418, -4.01], [-10.024, -8.506, -4.01], [-8.019, -1.418, -4.01], [-4.01, 0.0, -2.005], [-6.015, -4.253, -2.005], [0.0, 0.0, -2.005], [-2.005, -4.253, -2.005], [-4.01, -5.671, -2.005], [-6.015, -9.924, -2.005], [-8.019, -5.671, -2.005], [-10.024, -9.924, -2.005], [-6.015, -8.506, 0.0], [-4.01, -1.418, 0.0], [-10.024, -8.506, 0.0], [-8.019, -1.418, 0.0], [-2.005, -2.835, 0.0], [-4.01, -7.088, 0.0], [-6.015, -2.835, 0.0], [-8.019, -7.088, 0.0], [-4.01, -5.671, 2.005], [-6.015, -9.924, 2.005], [-8.019, -5.671, 2.005], [-10.024, -9.924, 2.005], [0.0, 0.0, 2.005], [-2.005, -4.253, 2.005], [-4.01, 0.0, 2.005], [-6.015, -4.253, 2.005], [-2.005, -2.835, 4.01], [-4.01, -7.088, 4.01], [-6.015, -2.835, 4.01], [-8.019, -7.088, 4.01], [-10.024, -8.506, 4.01], [-8.019, -1.418, 4.01], [-6.015, -8.506, 4.01], [-4.01, -1.418, 4.01], [0.0, 0.0, 6.015], [-2.005, -4.253, 6.015], [-4.01, 0.0, 6.015], [-6.015, -4.253, 6.015], [-8.019, -5.671, 6.015], [-10.024, -9.924, 6.015], [-4.01, -5.671, 6.015], [-6.015, -9.924, 6.015], [-8.035, -1.496, 7.953], [-3.98, -1.482, 7.988], [-4.019, -7.054, 8.039], [-8.053, -7.035, 8.079], [-6.049, -8.445, 7.985], [-10.041, -8.473, 8.018], [-5.997, -2.86, 8.025], [-2.005, -2.92, 8.063], [-8.032, 0.054, 9.789], [-3.948, -0.083, 9.969], [-6.045, -9.913, 9.929], [-7.978, -5.575, 10.088], [-9.958, -10.018, 9.915], [-3.967, -5.716, 10.115], [-5.949, -4.226, 10.069], [-2.015, -4.179, 10.22], [-8.081, -1.071, 11.935], [-3.834, -7.288, 11.996], [-4.463, -1.247, 12.132], [-5.995, -8.722, 12.065], [-2.162, -2.419, 12.038], [-6.535, -2.943, 12.105], [-10.846, -9.504, 12.126], [-7.421, -6.509, 12.496], [-4.604, 0.256, 14.071], [-2.021, -4.341, 14.322], [-7.365, 0.225, 14.295], [-4.582, -4.323, 14.351], [-7.29, -8.843, 14.34], [-2.016, 0.221, 14.362], [-7.259, -4.287, 14.38], [-8.795, -6.526, 14.409], [-8.66, -2.107, 14.406], [-3.274, -2.101, 14.408], [-4.669, -8.853, 14.384], [-5.875, -6.526, 14.442], [-3.331, -6.604, 14.478], [-9.948, -8.839, 14.441], [-5.933, -2.048, 14.489], [-7.327, -6.594, 16.56], [-3.312, 0.202, 16.576], [-3.283, -4.316, 16.62], [-3.297, -8.874, 16.592], [-5.998, 0.205, 16.532], [-7.311, -2.037, 16.615], [-5.988, -4.313, 16.565], [-0.607, 0.227, 16.555], [-8.625, -4.308, 16.571], [-6.018, -8.865, 16.556], [-8.626, -8.882, 16.602], [-1.974, -2.059, 16.62], [-4.597, -2.061, 16.621], [-4.613, -6.585, 16.637], [-10.008, -6.59, 16.649], [-7.312, -8.856, 18.83], [-3.308, -6.593, 18.852], [-7.31, -4.33, 18.838], [-3.301, -2.054, 18.85], [-7.314, 0.216, 18.833], [-4.622, -8.863, 18.859], [-8.626, -6.59, 18.861], [-4.622, -4.322, 18.858], [-8.623, -2.051, 18.863], [-4.622, 0.212, 18.843], [-10.012, -8.866, 18.85], [-6.004, -6.592, 18.854], [-1.98, -4.324, 18.862], [-5.998, -2.052, 18.854], [-1.989, 0.21, 18.823], [-3.301, 0.215, 21.072], [-3.304, -8.855, 21.081], [-7.314, -6.596, 21.088], [-3.307, -4.321, 21.089], [-7.309, -2.06, 21.09], [-0.603, 0.218, 21.087], [-8.633, -8.861, 21.102], [-4.624, -6.594, 21.104], [-8.63, -4.32, 21.112], [-4.618, -2.055, 21.111], [-5.998, 0.218, 21.094], [-5.993, -8.864, 21.109], [-10.011, -6.595, 21.115], [-6.002, -4.325, 21.115], [-1.981, -2.057, 21.109]]}}, {"contact_face": "(001)", "contact_strains_percent": [4.2, -3.3], "area_angstrom2": 113.7, "formula": "As77Ga75Mo44Si66", "electron_barrier_eV": 0.45, "hole_barrier_eV": 0.77, "interface_energy_J_per_m2": 1.85, "k_mesh": [4, 2, 1], "largest_force_eV_per_angstrom": 0.1, "relaxation_settled": true, "thickest_mixed_layer_angstrom": 0.0, "contact_atoms": 110, "contact_atoms_over_3.6_angstrom_from_the_semiconductors": 66, "structure_from_the_learned_potential": {"lattice_angstrom": [[-8.019, 5.671, 0.0], [-4.01, -11.341, 0.0], [2.905, -1.287, 43.422]], "species": ["Si", "Si", "Si", "Si", "Si", "Si", "Si", "Si", "Si", "Si", "Si", "Si", "Si", "Si", "Si", "Si", "Si", "Si", "Si", "Si", "Si", "Si", "Mo", "Mo", "Mo", "Mo", "Mo", "Mo", "Mo", "Mo", "Mo", "Mo", "Mo", "As", "As", "As", "Ga", "Ga", "As", "Ga", "Ga", "As", "Ga", "As", "As", "Ga", "Ga", "As", "Ga", "As", "Ga", "As", "As", "Ga", "As", "As", "Ga", "As", "As", "As", "Ga", "Ga", "Ga", "Ga", "Ga", "Ga", "Ga", "Ga", "Ga", "As", "As", "As", "As", "As", "Ga", "As", "Ga", "As", "Ga", "As", "Ga", "As", "Ga", "As", "Ga", "As", "Ga", "As", "Ga", "As", "Ga", "As", "Ga", "As", "Ga", "As", "Ga", "As", "Ga", "As", "Ga", "As", "Ga", "As", "Ga", "As", "Ga", "As", "Ga", "As", "Ga", "As", "Ga", "As", "Ga", "As", "Ga", "As", "Ga", "As", "Ga", "As", "Ga", "As", "Ga", "As", "Ga", "As", "Ga", "As", "Ga", "As", "Ga", "As", "Ga", "As", "Ga", "As", "Ga", "As", "Ga", "As", "Ga", "As", "As", "As", "As", "As", "As", "Ga", "Ga", "Ga", "Ga", "Ga", "Ga", "Ga", "Ga", "Ga", "As", "As", "As", "Ga", "As", "As", "Ga", "As", "As", "Ga", "As", "Ga", "As", "Ga", "Ga", "As", "As", "Ga", "As", "Ga", "Ga", "As", "Ga", "Ga", "As", "As", "As", "Mo", "Mo", "Mo", "Mo", "Mo", "Mo", "Mo", "Mo", "Mo", "Mo", "Mo", "Si", "Si", "Si", "Si", "Si", "Si", "Si", "Si", "Si", "Si", "Si", "Si", "Si", "Si", "Si", "Si", "Si", "Si", "Si", "Si", "Si", "Si", "Mo", "Mo", "Mo", "Mo", "Mo", "Mo", "Mo", "Mo", "Mo", "Mo", "Mo", "Si", "Si", "Si", "Si", "Si", "Si", "Si", "Si", "Si", "Si", "Si", "Si", "Si", "Si", "Si", "Si", "Si", "Si", "Si", "Si", "Si", "Si", "Mo", "Mo", "Mo", "Mo", "Mo", "Mo", "Mo", "Mo", "Mo", "Mo", "Mo"], "cartesian_positions_angstrom": [[-4.594, 2.961, -18.464], [-5.338, -1.662, -18.458], [-0.965, -2.193, -18.458], [-6.058, -6.316, -18.457], [-4.225, -8.893, -18.458], [-2.772, 0.382, -18.458], [-7.883, -3.741, -18.455], [-10.426, -5.803, -18.455], [-9.711, -1.149, -18.45], [-3.514, -4.253, -18.451], [-7.158, 0.898, -18.451], [-6.398, -8.628, -17.18], [-6.782, 3.217, -17.18], [-10.055, -3.456, -17.16], [-5.708, -3.999, -17.158], [-4.967, 0.654, -17.146], [-9.358, 1.157, -17.13], [-3.154, -1.944, -17.121], [-7.539, -1.427, -17.118], [-8.241, -6.056, -17.115], [-0.569, 0.143, -17.115], [-3.881, -6.57, -17.112], [-5.36, -1.672, -15.933], [-4.576, 2.919, -15.924], [-0.932, -2.242, -15.922], [-2.778, 0.454, -15.913], [-9.725, -1.157, -15.915], [-6.061, -6.319, -15.909], [-4.216, -8.92, -15.9], [-7.889, -3.747, -15.893], [-3.539, -4.242, -15.886], [-10.418, -5.811, -15.894], [-7.164, 0.952, -15.88], [-6.71, 3.218, -14.502], [-6.365, -8.648, -14.453], [-4.976, 0.56, -14.438], [-3.153, -1.788, -14.45], [-7.545, -1.353, -14.439], [-10.063, -3.519, -14.394], [-3.882, -6.537, -14.413], [-8.226, -6.082, -14.407], [-5.723, -3.964, -14.368], [-0.594, -0.009, -14.393], [-9.437, 1.31, -14.311], [-3.893, -1.677, -12.03], [-5.906, -3.042, -11.96], [-6.114, -8.274, -11.968], [-8.113, -6.854, -12.0], [-6.186, 3.232, -11.968], [-7.89, -1.607, -11.992], [-10.012, -2.842, -11.952], [-3.977, -7.068, -11.984], [-8.248, 4.527, -11.984], [-1.848, -2.997, -11.92], [-6.013, 1.453, -10.205], [-2.073, 1.506, -10.067], [-3.989, -0.001, -10.154], [-10.067, -4.246, -9.971], [-1.907, -4.38, -9.957], [-5.974, -4.344, -9.936], [-7.914, -0.076, -10.054], [-3.961, -5.706, -9.968], [-0.091, 0.09, -9.928], [-8.057, -5.614, -9.929], [-6.026, 2.79, -8.075], [-2.0, -2.837, -8.022], [-5.972, -2.834, -8.005], [-6.053, -8.49, -8.008], [-10.009, -2.815, -7.994], [-3.997, -1.387, -8.078], [-7.973, -1.435, -8.017], [-8.025, 4.246, -8.014], [-8.058, -7.1, -7.999], [-4.01, -7.119, -7.988], [-4.01, 0.0, -6.015], [-6.015, -4.253, -6.015], [-8.019, -5.671, -6.015], [-6.015, 1.418, -6.015], [-4.01, -11.341, -6.015], [-2.005, -4.253, -6.015], [-4.01, -5.671, -6.015], [-2.005, 1.418, -6.015], [-8.019, 0.0, -6.015], [-10.024, -4.253, -6.015], [-6.015, -8.506, -4.01], [-4.01, -1.418, -4.01], [-6.015, -2.835, -4.01], [-8.019, -7.088, -4.01], [-10.024, -2.835, -4.01], [-8.019, 4.253, -4.01], [-2.005, -2.835, -4.01], [-4.01, -7.088, -4.01], [-6.015, 2.835, -4.01], [-8.019, -1.418, -4.01], [-4.01, -5.671, -2.005], [-2.005, 1.418, -2.005], [-4.01, 0.0, -2.005], [-6.015, -4.253, -2.005], [-8.019, 0.0, -2.005], [-10.024, -4.253, -2.005], [0.0, 0.0, -2.005], [-2.005, -4.253, -2.005], [-8.019, -5.671, -2.005], [-6.015, 1.418, -2.005], [-2.005, -2.835, 0.0], [-4.01, -7.088, 0.0], [-6.015, -8.506, 0.0], [-4.01, -1.418, 0.0], [-6.015, 2.835, 0.0], [-8.019, -1.418, 0.0], [-10.024, -2.835, 0.0], [-8.019, 4.253, 0.0], [-6.015, -2.835, 0.0], [-8.019, -7.088, 0.0], [0.0, 0.0, 2.005], [-2.005, -4.253, 2.005], [-4.01, -5.671, 2.005], [-6.015, -9.924, 2.005], [-8.019, -5.671, 2.005], [-6.015, 1.418, 2.005], [-8.019, 0.0, 2.005], [-10.024, -4.253, 2.005], [-4.01, 0.0, 2.005], [-6.015, -4.253, 2.005], [-10.024, -2.835, 4.01], [-8.019, 4.253, 4.01], [-2.005, -2.835, 4.01], [-4.01, -7.088, 4.01], [-6.015, -2.835, 4.01], [-8.019, -7.088, 4.01], [-6.015, 2.835, 4.01], [-8.019, -1.418, 4.01], [-6.015, -8.506, 4.01], [-4.01, -1.418, 4.01], [-8.019, 0.0, 6.015], [-10.024, -4.253, 6.015], [0.0, 0.0, 6.015], [-2.005, -4.253, 6.015], [-4.01, 0.0, 6.015], [-6.015, -4.253, 6.015], [-8.019, -5.671, 6.015], [-6.015, 1.418, 6.015], [-4.01, -5.671, 6.015], [-2.005, 1.418, 6.015], [-8.024, 4.223, 7.99], [-4.053, -1.428, 8.001], [-8.03, -1.422, 8.017], [-7.977, -7.105, 8.017], [-4.001, -7.057, 8.078], [-6.004, 2.856, 7.993], [-2.048, -2.817, 8.007], [-5.976, -8.505, 8.005], [-10.023, -2.837, 8.021], [-6.031, -2.88, 8.074], [-4.057, 0.058, 9.931], [-8.12, 0.094, 9.93], [-7.979, 5.635, 9.97], [-7.922, -5.746, 10.054], [-1.973, 1.326, 9.936], [-9.934, -4.38, 9.957], [-6.066, 1.426, 9.972], [-3.998, -5.671, 10.152], [-2.082, -4.162, 10.066], [-6.022, -4.216, 10.204], [-9.878, -2.998, 11.918], [-8.259, -1.142, 11.986], [-7.994, 4.273, 11.991], [-6.01, 2.829, 11.952], [-7.899, -7.28, 11.995], [-6.196, -2.433, 11.966], [-4.111, -1.182, 12.006], [-2.112, -2.6, 11.968], [-5.916, -8.714, 11.959], [-3.905, -7.349, 12.029], [-9.446, -4.371, 14.312], [-8.623, -0.018, 14.388], [-5.734, -9.641, 14.364], [-4.227, -0.414, 14.404], [-7.902, 4.802, 14.41], [-6.063, 2.146, 14.391], [-7.555, -7.028, 14.433], [-3.165, -7.458, 14.444], [-4.988, -5.114, 14.432], [-2.363, -2.984, 14.45], [-6.717, -2.463, 14.498], [-7.171, -4.717, 15.883], [-6.419, -0.141, 15.89], [-11.568, -4.238, 15.885], [-3.889, 1.926, 15.891], [-8.235, 2.423, 15.898], [-2.06, -0.647, 15.905], [-9.734, -6.824, 15.91], [-2.786, -5.216, 15.912], [-8.961, -2.244, 15.917], [-4.586, -2.753, 15.922], [-5.369, -7.342, 15.931], [-7.9, 4.772, 17.11], [-8.599, 0.142, 17.112], [-4.242, -0.385, 17.112], [-7.549, -7.096, 17.118], [-3.162, -7.612, 17.119], [-9.366, -4.513, 17.13], [-4.975, -5.018, 17.146], [-5.718, -9.667, 17.157], [-6.054, 2.217, 17.158], [-2.397, -2.955, 17.179], [-6.793, -2.452, 17.179], [-7.168, -4.772, 18.449], [-11.544, -4.251, 18.448], [-9.722, -6.818, 18.448], [-6.428, -0.132, 18.452], [-3.885, 1.93, 18.452], [-8.246, 2.448, 18.455], [-2.06, -0.644, 18.454], [-2.782, -5.289, 18.455], [-8.996, -2.192, 18.456], [-5.349, -7.332, 18.456], [-4.605, -2.709, 18.462], [-6.07, 2.192, 19.776], [-8.618, 0.128, 19.765], [-6.8, -2.45, 19.774], [-9.354, -4.509, 19.768], [-7.894, 4.769, 19.763], [-2.421, -2.963, 19.779], [-3.159, -7.602, 19.765], [-5.71, -9.665, 19.775], [-4.248, -0.388, 19.764], [-4.977, -5.023, 19.773], [-7.534, -7.085, 19.762], [-6.433, -0.126, 21.048], [-8.989, -2.19, 21.048], [-7.164, -4.766, 21.045], [-9.716, -6.83, 21.048], [-8.256, 2.451, 21.052], [-2.787, -5.281, 21.046], [-11.538, -4.251, 21.044], [-2.059, -0.643, 21.047], [-4.612, -2.705, 21.053], [-5.344, -7.345, 21.047], [-3.884, 1.935, 21.047], [-6.073, 2.191, 22.376], [-8.622, 0.13, 22.372], [-6.803, -2.448, 22.377], [-9.35, -4.51, 22.369], [-7.891, 4.771, 22.373], [-2.428, -2.964, 22.378], [-3.156, -7.601, 22.371], [-5.706, -9.665, 22.37], [-4.249, -0.385, 22.372], [-4.977, -5.024, 22.372], [-7.528, -7.086, 22.372], [-9.712, -6.83, 23.655], [-8.262, 2.45, 23.656], [-6.439, -0.128, 23.651], [-8.989, -2.189, 23.656], [-11.534, -4.252, 23.64], [-2.062, -0.642, 23.647], [-2.793, -5.283, 23.644], [-5.342, -7.346, 23.655], [-3.884, 1.932, 23.646], [-4.619, -2.702, 23.659], [-7.164, -4.768, 23.644]]}, "structure_relaxed_in_r2scan": {"lattice_angstrom": [[-8.019, 5.671, 0.0], [-4.01, -11.341, 0.0], [2.91, -1.268, 43.388]], "species": ["Si", "Si", "Si", "Si", "Si", "Si", "Si", "Si", "Si", "Si", "Si", "Si", "Si", "Si", "Si", "Si", "Si", "Si", "Si", "Si", "Si", "Si", "Mo", "Mo", "Mo", "Mo", "Mo", "Mo", "Mo", "Mo", "Mo", "Mo", "Mo", "As", "As", "As", "Ga", "Ga", "As", "Ga", "Ga", "As", "Ga", "As", "As", "Ga", "Ga", "As", "Ga", "As", "Ga", "As", "As", "Ga", "As", "As", "Ga", "As", "As", "As", "Ga", "Ga", "Ga", "Ga", "Ga", "Ga", "Ga", "Ga", "Ga", "As", "As", "As", "As", "As", "Ga", "As", "Ga", "As", "Ga", "As", "Ga", "As", "Ga", "As", "Ga", "As", "Ga", "As", "Ga", "As", "Ga", "As", "Ga", "As", "Ga", "As", "Ga", "As", "Ga", "As", "Ga", "As", "Ga", "As", "Ga", "As", "Ga", "As", "Ga", "As", "Ga", "As", "Ga", "As", "Ga", "As", "Ga", "As", "Ga", "As", "Ga", "As", "Ga", "As", "Ga", "As", "Ga", "As", "Ga", "As", "Ga", "As", "Ga", "As", "Ga", "As", "Ga", "As", "Ga", "As", "Ga", "As", "Ga", "As", "As", "As", "As", "As", "As", "Ga", "Ga", "Ga", "Ga", "Ga", "Ga", "Ga", "Ga", "Ga", "As", "As", "As", "Ga", "As", "As", "Ga", "As", "As", "Ga", "As", "Ga", "As", "Ga", "Ga", "As", "As", "Ga", "As", "Ga", "Ga", "As", "Ga", "Ga", "As", "As", "As", "Mo", "Mo", "Mo", "Mo", "Mo", "Mo", "Mo", "Mo", "Mo", "Mo", "Mo", "Si", "Si", "Si", "Si", "Si", "Si", "Si", "Si", "Si", "Si", "Si", "Si", "Si", "Si", "Si", "Si", "Si", "Si", "Si", "Si", "Si", "Si", "Mo", "Mo", "Mo", "Mo", "Mo", "Mo", "Mo", "Mo", "Mo", "Mo", "Mo", "Si", "Si", "Si", "Si", "Si", "Si", "Si", "Si", "Si", "Si", "Si", "Si", "Si", "Si", "Si", "Si", "Si", "Si", "Si", "Si", "Si", "Si", "Mo", "Mo", "Mo", "Mo", "Mo", "Mo", "Mo", "Mo", "Mo", "Mo", "Mo"], "cartesian_positions_angstrom": [[-4.6, 2.916, -18.435], [-5.334, -1.692, -18.423], [-0.964, -2.238, -18.428], [-6.066, -6.354, -18.437], [-4.23, -8.939, -18.436], [-2.784, 0.348, -18.428], [-7.883, -3.782, -18.433], [-10.441, -5.849, -18.431], [-9.712, -1.188, -18.432], [-3.509, -4.29, -18.424], [-7.161, 0.868, -18.418], [-6.393, -8.645, -17.154], [-6.793, 3.199, -17.148], [-10.045, -3.484, -17.15], [-5.705, -4.064, -17.128], [-4.987, 0.598, -17.094], [-9.358, 1.098, -17.09], [-3.139, -1.979, -17.091], [-7.532, -1.498, -17.099], [-8.257, -6.078, -17.094], [-0.6, 0.115, -17.087], [-3.892, -6.617, -17.094], [-5.336, -1.746, -15.878], [-4.589, 2.882, -15.9], [-0.938, -2.288, -15.874], [-2.779, 0.482, -15.854], [-9.729, -1.248, -15.911], [-6.08, -6.354, -15.866], [-4.218, -8.966, -15.864], [-7.871, -3.784, -15.852], [-3.529, -4.281, -15.827], [-10.441, -5.785, -15.851], [-7.173, 0.914, -15.829], [-6.706, 3.155, -14.486], [-6.331, -8.675, -14.421], [-5.002, 0.513, -14.345], [-3.097, -1.729, -14.376], [-7.544, -1.313, -14.417], [-10.044, -3.532, -14.386], [-3.877, -6.498, -14.373], [-8.266, -6.067, -14.352], [-5.735, -4.017, -14.322], [-0.642, -0.085, -14.27], [-9.492, 1.457, -14.177], [-3.904, -1.662, -12.014], [-5.9, -3.079, -11.981], [-6.111, -8.288, -11.981], [-8.112, -6.847, -12.006], [-6.182, 3.188, -12.011], [-7.881, -1.608, -12.008], [-10.004, -2.851, -11.979], [-3.974, -7.066, -11.996], [-8.216, 4.562, -11.944], [-1.821, -2.964, -11.929], [-6.012, 1.47, -10.187], [-2.082, 1.52, -10.05], [-3.999, 0.006, -10.156], [-10.058, -4.217, -9.964], [-1.907, -4.358, -9.959], [-5.975, -4.336, -9.926], [-7.915, -0.058, -10.069], [-3.954, -5.683, -9.981], [-0.082, 0.137, -9.91], [-8.06, -5.597, -9.932], [-6.029, 2.8, -8.072], [-1.998, -2.832, -8.023], [-5.971, -2.824, -8.001], [-6.055, -8.477, -8.005], [-10.003, -2.797, -7.987], [-3.996, -1.38, -8.072], [-7.971, -1.42, -8.022], [-8.025, 4.259, -8.014], [-8.061, -7.089, -8.001], [-4.009, -7.108, -7.996], [-4.01, 0.0, -6.015], [-6.015, -4.253, -6.015], [-8.019, -5.671, -6.015], [-6.015, 1.418, -6.015], [-4.01, -11.341, -6.015], [-2.005, -4.253, -6.015], [-4.01, -5.671, -6.015], [-2.005, 1.418, -6.015], [-8.019, 0.0, -6.015], [-10.024, -4.253, -6.015], [-6.015, -8.506, -4.01], [-4.01, -1.418, -4.01], [-6.015, -2.835, -4.01], [-8.019, -7.088, -4.01], [-10.024, -2.835, -4.01], [-8.019, 4.253, -4.01], [-2.005, -2.835, -4.01], [-4.01, -7.088, -4.01], [-6.015, 2.835, -4.01], [-8.019, -1.418, -4.01], [-4.01, -5.671, -2.005], [-2.005, 1.418, -2.005], [-4.01, 0.0, -2.005], [-6.015, -4.253, -2.005], [-8.019, 0.0, -2.005], [-10.024, -4.253, -2.005], [0.0, 0.0, -2.005], [-2.005, -4.253, -2.005], [-8.019, -5.671, -2.005], [-6.015, 1.418, -2.005], [-2.005, -2.835, 0.0], [-4.01, -7.088, 0.0], [-6.015, -8.506, 0.0], [-4.01, -1.418, 0.0], [-6.015, 2.835, 0.0], [-8.019, -1.418, 0.0], [-10.024, -2.835, 0.0], [-8.019, 4.253, 0.0], [-6.015, -2.835, 0.0], [-8.019, -7.088, 0.0], [0.0, 0.0, 2.005], [-2.005, -4.253, 2.005], [-4.01, -5.671, 2.005], [-6.015, -9.924, 2.005], [-8.019, -5.671, 2.005], [-6.015, 1.418, 2.005], [-8.019, 0.0, 2.005], [-10.024, -4.253, 2.005], [-4.01, 0.0, 2.005], [-6.015, -4.253, 2.005], [-10.024, -2.835, 4.01], [-8.019, 4.253, 4.01], [-2.005, -2.835, 4.01], [-4.01, -7.088, 4.01], [-6.015, -2.835, 4.01], [-8.019, -7.088, 4.01], [-6.015, 2.835, 4.01], [-8.019, -1.418, 4.01], [-6.015, -8.506, 4.01], [-4.01, -1.418, 4.01], [-8.019, 0.0, 6.015], [-10.024, -4.253, 6.015], [0.0, 0.0, 6.015], [-2.005, -4.253, 6.015], [-4.01, 0.0, 6.015], [-6.015, -4.253, 6.015], [-8.019, -5.671, 6.015], [-6.015, 1.418, 6.015], [-4.01, -5.671, 6.015], [-2.005, 1.418, 6.015], [-8.021, 4.237, 7.998], [-4.053, -1.416, 8.003], [-8.028, -1.409, 8.016], [-7.973, -7.088, 8.024], [-3.999, -7.048, 8.075], [-5.996, 2.875, 7.988], [-2.047, -2.806, 8.007], [-5.974, -8.493, 8.002], [-10.02, -2.83, 8.024], [-6.031, -2.868, 8.072], [-4.054, 0.079, 9.934], [-8.105, 0.14, 9.913], [-7.967, 5.662, 9.984], [-7.919, -5.725, 10.071], [-1.969, 1.341, 9.93], [-9.929, -4.353, 9.962], [-6.052, 1.459, 9.968], [-4.003, -5.662, 10.16], [-2.086, -4.146, 10.055], [-6.016, -4.196, 10.19], [-9.844, -2.963, 11.936], [-8.222, -1.105, 11.948], [-7.989, 4.283, 12.001], [-5.999, 2.826, 11.984], [-7.886, -7.27, 12.015], [-6.186, -2.477, 12.015], [-4.108, -1.167, 12.01], [-2.107, -2.61, 11.987], [-5.905, -8.745, 11.987], [-3.908, -7.33, 12.02], [-9.499, -4.205, 14.188], [-8.668, -0.074, 14.276], [-5.743, -9.681, 14.328], [-4.264, -0.384, 14.357], [-7.898, 4.856, 14.378], [-6.041, 2.152, 14.393], [-7.55, -6.972, 14.424], [-3.104, -7.382, 14.382], [-5.009, -5.137, 14.353], [-2.33, -2.991, 14.429], [-6.712, -2.499, 14.492], [-7.179, -4.741, 15.838], [-6.438, -0.098, 15.86], [-11.556, -4.266, 15.836], [-3.869, 1.903, 15.859], [-8.235, 2.39, 15.87], [-2.078, -0.668, 15.872], [-9.737, -6.899, 15.916], [-2.784, -5.174, 15.863], [-8.965, -2.275, 15.88], [-4.596, -2.776, 15.906], [-5.342, -7.401, 15.885], [-7.91, 4.74, 17.101], [-8.625, 0.133, 17.095], [-4.254, -0.39, 17.101], [-7.539, -7.151, 17.106], [-3.145, -7.633, 17.098], [-9.365, -4.555, 17.099], [-4.993, -5.058, 17.102], [-5.713, -9.719, 17.134], [-6.043, 2.205, 17.156], [-2.391, -2.959, 17.162], [-6.799, -2.455, 17.155], [-7.168, -4.785, 18.425], [-11.536, -4.272, 18.43], [-9.719, -6.841, 18.439], [-6.439, -0.163, 18.44], [-3.881, 1.906, 18.44], [-8.247, 2.421, 18.444], [-2.064, -0.666, 18.444], [-2.791, -5.307, 18.436], [-8.99, -2.222, 18.436], [-5.341, -7.347, 18.43], [-4.608, -2.737, 18.442], [-6.072, 2.163, 19.768], [-8.62, 0.103, 19.733], [-6.797, -2.464, 19.748], [-9.352, -4.535, 19.74], [-7.896, 4.747, 19.733], [-2.421, -2.98, 19.761], [-3.16, -7.62, 19.722], [-5.704, -9.684, 19.753], [-4.246, -0.409, 19.731], [-4.974, -5.052, 19.746], [-7.529, -7.11, 19.723], [-6.435, -0.144, 21.032], [-8.988, -2.213, 21.023], [-7.163, -4.787, 21.022], [-9.715, -6.856, 21.027], [-8.257, 2.43, 21.034], [-2.787, -5.296, 21.026], [-11.536, -4.277, 21.022], [-2.061, -0.662, 21.032], [-4.612, -2.728, 21.029], [-5.343, -7.369, 21.022], [-3.881, 1.911, 21.028], [-6.072, 2.168, 22.374], [-8.62, 0.106, 22.372], [-6.799, -2.473, 22.371], [-9.349, -4.529, 22.362], [-7.891, 4.756, 22.372], [-2.426, -2.986, 22.374], [-3.156, -7.621, 22.363], [-5.705, -9.686, 22.366], [-4.248, -0.404, 22.375], [-4.975, -5.046, 22.365], [-7.529, -7.101, 22.367], [-9.714, -6.855, 23.666], [-8.263, 2.434, 23.674], [-6.437, -0.153, 23.656], [-8.989, -2.207, 23.661], [-11.534, -4.266, 23.636], [-2.06, -0.668, 23.653], [-2.79, -5.306, 23.64], [-5.338, -7.364, 23.664], [-3.88, 1.92, 23.647], [-4.611, -2.723, 23.672], [-7.165, -4.799, 23.63]]}}], "notes_on_the_results": {"notes": ["the search could add or remove atoms at the chemical potentials given, as if from a reservoir, and the interface energy includes what that gained; had the two crystals been their only source, with pure elements left over, the same cells would give 2.15 J/m², or less if those elements reacted in turn", "the calculated gap is 0.2 to 0.4 eV narrower than the measured one"]}, "run_times": ["structure search with the learned potential PET-MAD, 6 runs (194 to 262 atoms): 654 to 1,237 s each on 16 vCPUs (AMD EPYC, Intel Xeon).", "r²SCAN relaxation in our DFT code, 3 runs (194 to 196 atoms): 313 to 676 s each on 16 vCPUs (AMD EPYC).", "r²SCAN single point in our DFT code (196 atoms): 1,057 s on 60 vCPUs (AMD EPYC).", "r²SCAN single point in our DFT code, 3 runs (194 to 262 atoms): 113 to 222 s each on 60 vCPUs (AMD EPYC, Intel Xeon).", "r²SCAN relaxation in our DFT code (262 atoms): 319 s on 60 vCPUs (AMD EPYC)."]}